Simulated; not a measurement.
{"formula": "Zr6CrSb2", "space_group": "P-62m", "property": "magnetocrystalline anisotropy and orbital moments", "method": {"name": "r²SCAN with spin–orbit coupling, in the projected form, by second variation, summed by tetrahedra", "program": "dft", "known_error": "On 20 ferromagnetic metals in our tests, given their measured structures and orders, it had the measured easy direction for 16 and the anisotropy constant within a factor of two for 10, but another order can reverse its sign. r²SCAN has no unique form for spins that can tilt. On 60 random magnets with small cells, in the DFT code but with smearing, older PAW data and coarser k-meshes, the spin–orbit part in its multicollinear form, which we trust less, differed from the projected form's by a median of 21%, and had the other sign for 6. In the projected form, second variation came within 10% of self-consistent runs for 56 of the 58 of those that had both."}, "notes": ["The anisotropy is for 0 K, and includes the dipolar energy. We haven't tested the orbital moments against measurements.", "An element's sites are numbered as they come in the structure.", "The remaining notes are on the crystal's structure and ground state.", "r²SCAN puts the magnetic metals Cr, Fe and Co too low in energy beside many of their compounds, so one that has been made can seem unstable, most of all where that element is among its competing phases.", "r²SCAN can give a metal moments that are too large, or that the real one lacks, and can choose the wrong order."], "caution": "The crystal's structure or ground state is in some doubt; see the notes after the results.", "values": {"anisotropy_constant_MJ_per_m3": 0.026, "anisotropy_energy_meV_per_magnetic_atom": 0.032, "easy_axis": "c", "hard_axis": "[210]", "direction_is_clear_of_the_k_point_error": false, "orbital_moments_μB": {"spins along c": {"Zr1": -0.003, "Zr2": -0.004, "Cr": -0.027}, "spins along b": {"Zr1": -0.004, "Zr2": -0.003, "Cr": -0.037}}}, "structure": {"cell": {"a": 7.783, "c": 3.766}, "sites": [["Zr", "3f", 0.4016, 0, 0], ["Zr", "3g", 0.7559, 0, 0.5], ["Cr", "1a", 0, 0, 0], ["Sb", "2d", "1/3", "2/3", 0.5]], "relaxed_in": "r²SCAN", "starting_structure": "a calculated one from the Alexandria database"}, "ground_state": {"method": "r²SCAN", "program": "dft", "energy_above_hull_meV_per_atom": 28, "magnetic_order": "antiferromagnetic", "kind_of_order_is_decided_in_this_method": false}, "notes_on_the_results": {"notes": ["In the calculated order, spins are parallel out to 7.53 Å, and opposed in 2/3 of the Cr–Cr pairs at 7.78 Å and in 2/3 at 8.65 Å. The real crystal's pattern can be another.", "Spin–orbit coupling is added to the collinear state by second variation. In r²SCAN the spin moments within atomic spheres are Zr1 ±0.06 and ±0.02; Zr2 ±0.04; Cr ±2.63 μB.", "The easiest direction comes out as c. Spins along b cost 0.0316 meV per magnetic atom more, and along [210], the hardest, 0.0735. The barrier between the first two is K = 0.0256 MJ/m³, to within about 0.0172 from the k-points and how they are summed. K is too near its error, so which direction is easier isn't settled. The order has less symmetry than the crystal, and this is for the domain whose spins are reversed by the shortest step along [110] and kept by that along b.", "In meV per magnetic atom, the energy along b less that along c is made of −0.0283 from spin–orbit coupling in second variation with smearing, +0.0424 from removing the smearing and +0.0175 from the dipolar fields between the atoms (without a sample's shape). Half the change in each element's spin–orbit energy is Zr −0.0478, Cr +0.0287, Sb −0.0126. That splits what two elements cause together equally between them, and would add up to the first part if second order were exact. The shares leave out what removing the smearing adds, so they are at best a rough guide to which element causes the anisotropy.", "Orbital moments are means over a site's atoms, projected on orthogonalised (Löwdin) atomic orbitals, in second variation, and positive where parallel to the atom's spin.", "The dipolar part is summed over the spin density of the run without spin–orbit coupling. It leaves out each atom's field on itself, taking an atom to be all the points that lie nearest to it. With touching spheres as the atoms, it would be +0.0129 meV per magnetic atom, in place of +0.0175.", "In its projected form, r²SCAN sees the spin density only along the direction that is being tested, so a tilt of the spins away from that direction has no exchange field.", "The finest k-mesh has 1,200 points. The directions' energies are summed on it by tetrahedra, which have no smearing but converge more slowly with the k-mesh. The density, the spin and orbital moments and the elements' shares have a Gaussian smearing of 0.1 eV. The PAW data and the cutoff, of 528 eV, are the defaults of the DFT code.", "The remaining notes are on the crystal's structure and ground state.", "The magnetic order is undecided, since the lowest states are too close to rank with confidence."]}, "run_times": {"this_property": ["r²SCAN single point (18 atoms, 150 k-points, spin-polarised): 32 s on 8 vCPUs (Intel Xeon).", "NumPy and SciPy, dipolar sum over the spin density: 7 s on 8 vCPUs (Intel Xeon).", "r²SCAN single point with force-theorem magnetic anisotropy, continued from the converged state (18 atoms, 150 k-points, 1,200-point k-mesh for the non-self-consistent bands, spin-polarised): 8.6 min on 8 vCPUs (Intel Xeon).", "Together these used 74 vCPU-minutes."]}}